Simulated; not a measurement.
{"formula": "Rb2PdCl2F4", "space_group": "I4/mmm", "property": "effective masses", "method": {"name": "r²SCAN without spin–orbit coupling or phonons, as the bare bands' conductivity masses, averaged over each edge's carriers at 300 K", "program": "The DFT code and BoltzTraP2 26.3.1"}, "notes": ["A carrier's mass is the harmonic mean over directions.", "The distance to the next band is the least at one k-point, among the states within 0.1 eV of the edge.", "Spin–orbit coupling splits a degenerate valence top, and can make the holes' density-of-states mass lighter.", "Coordinates of k are in the reciprocal axes of the conventional cell.", "The remaining notes are on the crystal's structure and ground state.", "In our tests on compounds of Rh, Ir, Pd, Pt or Au with oxygen or a halogen, the gap in r²SCAN was typically 30 to 50% narrower than HSE06's, which may itself be too wide."], "caution": "Some of these results are doubtful; see the notes after them.", "values": {"electron_mass_mₑ": 0.76, "electron_masses_by_direction_mₑ": {"in the ab plane": 2.6, "along c": 0.32}, "electron_density_of_states_mass_mₑ": 1.2, "effective_density_of_conduction_states_at_300_K_per_cm3": 3.3e+19, "conduction_bottom_at": "zone-boundary point k = (0, 0, 1)", "distance_to_the_next_conduction_band_eV": 0.81, "hole_mass_mₑ": 3.7, "hole_masses_by_direction_mₑ": {"in the ab plane": 4.5, "along c": 2.6}, "hole_density_of_states_mass_mₑ": 5.6, "effective_density_of_valence_states_at_300_K_per_cm3": 3.3e+20, "valence_top_at": "zone-boundary point k = (0, 0, 1)", "distance_to_the_next_valence_band_eV": 0.0}, "structure": {"cell": {"a": 6.701, "c": 8.105}, "sites": [["Rb", "4d", 0, 0.5, 0.25], ["Pd", "2a", 0, 0, 0], ["Cl", "4e", 0, 0, 0.2846], ["F", "8h", 0.2037, 0.2037, 0]], "relaxed_in": "r²SCAN", "starting_structure": "a calculated one, made by putting other elements into a structure from the Materials Project or the Crystallography Open Database and relaxing it with the learned potential PET-OMat"}, "ground_state": {"method": "r²SCAN", "program": "dft", "energy_above_hull_meV_per_atom": 26, "magnetic_order": "none"}, "notes_on_the_results": {"notes": ["Two bands meet at the valence top, to within 5 meV."], "on_the_method": {"known_error": "We have no test on bands as narrow as its holes', whose masses depend strongly on the functional, and whose real carriers often hop as small polarons."}}, "run_times": {"this_property": ["r²SCAN single point with band energies (9 atoms, 75 k-points, bands at 40 k-points): 14 s on 4 vCPUs (Intel Xeon).", "r²SCAN single point with band energies, 5 runs (9 atoms, 75 k-points): from 5 s (bands at 249 k-points) to 12 s (bands at 320 k-points) on 16 vCPUs, summing to 41 s.", "BoltzTraP2, band interpolation and Boltzmann transport (9 atoms, 4 bands, 618 irreducible k-points): 16 s on 4 vCPUs (AMD EPYC).", "Together these used 13 vCPU-minutes."]}}